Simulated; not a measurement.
{"formula": "C7H5LaO7S", "space_group": "P-1", "property": "refractive index and optical absorption", "method": {"name": "r²SCAN+rVV10 by independent particles, moved to HSE06's gap, without excitons, local fields, phonons or spin–orbit coupling", "program": "dft", "known_error": "In our tests on 54 crystals with direct gaps over 1.2 eV, it missed the refractive index measured below the gap by 3% on average, while Abbe numbers were about a quarter too high, and absorption near the edge was often only half the measured."}, "notes": ["Coordinates of k are in the reciprocal axes of the conventional cell.", "The remaining notes are on the crystal's structure and ground state.", "The gap in r²SCAN+rVV10 is typically 20 to 30% too narrow, by our tests."], "structure": {"cell": {"a": 6.189, "b": 8.116, "c": 9.876, "alpha": 111.6, "beta": 93.8, "gamma": 93.27}, "sites": [["La", "2i", 0.2391, 0.3524, 0.044], ["H", "2i", 0.3184, 0.9284, 0.6044], ["H", "2i", 0.3267, 0.3293, 0.4507], ["H", "2i", 0.3262, 0.8132, 0.334], ["H", "2i", 0.31, 0.7901, 0.9344], ["H", "2i", 0.4067, 0.9283, 0.0837], ["C", "2i", 0.0042, 0.194, 0.4074], ["C", "2i", 0.0066, 0.6788, 0.2887], ["C", "2i", 0.1805, 0.8469, 0.533], ["C", "2i", 0.1818, 0.3562, 0.6478], ["C", "2i", 0.1835, 0.2966, 0.4967], ["C", "2i", 0.1849, 0.7834, 0.3831], ["C", "2i", 0.3836, 0.4485, 0.7389], ["O", "2i", 0.0214, 0.6112, 0.1457], ["O", "2i", 0.0732, 0.7401, 0.8303], ["O", "2i", 0.1321, 0.0453, 0.8457], ["O", "2i", 0.2359, 0.1045, 0.1839], ["O", "2i", 0.4245, 0.4255, 0.8603], ["O", "2i", 0.4378, 0.8202, 0.0058], ["O", "2i", 0.4821, 0.4598, 0.2987], ["S", "2i", 0.0097, 0.1198, 0.2184]], "relaxed_in": "r²SCAN+rVV10", "starting_structure": "a measured one from the Crystallography Open Database"}, "values": {"refractive_index_at_long_wavelengths": 1.8, "electronic_permittivity": 3.24, "refractive_index_at_589_nm": 1.85, "refractive_index_at_589_nm_by_polarisation": {"at 24° from b": 1.62, "at 28° from a": 1.9, "nearly perpendicular to the ab plane": 1.99}, "birefringence_at_long_wavelengths": 0.324, "birefringence_at_589_nm": 0.374, "abbe_number": 23, "onset_of_direct_absorption_at_1_per_μm_eV": 4.25, "onset_above_band_gap_eV": 0.0, "onset_of_direct_absorption_at_10_per_μm_eV": 4.31, "direct_absorption_at_589_nm_per_μm": 0, "efficiency_of_an_ideal_solar_cell_0.5_μm_thick_by_direct_absorption_percent": 0.0}, "ground_state": {"method": "r²SCAN+rVV10", "program": "dft", "energy_above_hull_meV_per_atom": 159, "magnetic_order": "none"}, "notes_on_the_results": {"notes": ["Every transition is moved up by 0.81 eV, which makes the least direct gap 4.25 eV, as in HSE06. That is also its band gap.", "The transition across r²SCAN+rVV10's least direct gap, at the zone-boundary point k = (0.5, 0, −0.5), is forbidden or nearly so: its Kane energy 2|p|²/m is under 0.01 eV. The first transition at that point whose mean Kane energy is 1 eV or more lies 0.63 eV higher. But absorption is strong just above that gap, so the transition across the least direct gap doesn't describe the edge.", "Some polarisation reaches 1 per μm at 4.25 eV, and at 5.24 eV all of them do, a spread of 1.00 eV. The first polarisation lies at 38° from a and the last at 31° from b, 77° apart.", "Up to 11 eV, the mean ε₂, smoothed, has peaks of 3.0 at 5.0 eV, 5.1 at 5.4 eV, 2.1 at 5.9 eV and 1.9 at 6.5 eV.", "Local fields, which are strong in a molecule or a molecular ion, would lower the index most along its bonds, and can halve the birefringence, though they hardly changed a carbonate's. r²SCAN+rVV10 misplaces the f levels of La, so the transitions from or to them are unreliable.", "The onsets share the error of HSE06's gap. In our tests on crystals other than halides to which it gave 4 to 6 eV, HSE06 missed 14 measured band gaps by 0.4 eV on average, nearly always too narrow, and 28 edges of absorption by as much, either way."]}, "run_times": {"this_property": ["HSE06 single point with band energies (42 atoms, 18 k-points, bands at 7 k-points): 48 s on 16 vCPUs (AMD EPYC).", "r²SCAN+rVV10 single point with independent-particle optics, 2 runs (42 atoms, 45 k-points): 36 s (1 k-point for the optics, 85 empty bands) and 8.5 min (132 empty bands) on 16 vCPUs (AMD EPYC).", "Together these used 2.6 vCPU-hours."]}}